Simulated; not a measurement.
{"formula": "MgMn2S4", "space_group": "P2/m", "property": "orbital make-up of the electronic states", "method": {"name": "r²SCAN, with Löwdin's projections of the states", "program": "our DFT code", "known_error": "In our tests on 61 crystals, our DFT code and VASP agreed within 0.05 eV on a centre and 1 point on a share nine times in ten, but another choice of orbitals often changes a share by 10 to 60% of itself, and typically moves a centre by 0.1 eV, or by 0.3 for an early metal's d and 0.7 for a metal's p."}, "notes": ["Our DFT code projects the states on free atoms' orbitals, made orthogonal by Löwdin's method, and our own script averages over energy, so counts and shares are approximate.", "A shell's centre is the mean energy of the middle 80% of its filled states, over all its element's atoms, and its marks are the means around their 10% and 90% points. Its count includes its share of the bonds, so a formally empty shell has one too.", "Energies are from the valence-band top, and states are counted down to −12 eV, or −17 for S 3p. A shell may have gaps between its marks, so its centre is a mean and needn't be a level. Weight in a distant band can pull a mark far out, and the centre too.", "The shares of the highest filled and the lowest empty state are means over any states that are degenerate with them. Those within 0.3 eV can differ, since a flatter band nearby can outweigh that state.", "The rest of the states lies in shells that aren't named, such as most elements' outer s, or in no orbital, as between the atoms. Most metals' empty p shells aren't projected on, so their neighbours' counts and shares take in part of that weight.", "The remaining notes are on the crystal's structure and ground state.", "r²SCAN can choose the wrong magnetic order, or give one to a crystal that really has none."], "caution": "The crystal's structure or ground state is in some doubt; see the notes after the results.", "structure": {"cell": {"a": 6.032, "b": 3.404, "c": 6.354, "beta": 91.73}, "sites": [["Mg", "1a", 0, 0, 0], ["Mn", "1d", 0.5, 0, 0], ["Mn", "1f", 0, 0.5, 0.5], ["S", "2m", 0.205, 0, 0.6658], ["S", "2n", 0.2886, 0.5, 0.1599]], "relaxed_in": "r²SCAN", "starting_structure": "a calculated one from the Materials Project"}, "values": {"filled_shells": {"Mn 3d": {"electrons_per_atom": 5.3, "centre_eV": -2.9, "lower_mark_eV": -4.4, "upper_mark_eV": -1.0}, "S 3p": {"electrons_per_atom": 4.9, "centre_eV": -2.59, "lower_mark_eV": -4.8, "upper_mark_eV": -0.6}}, "shares_within_0.3_eV_of_the_valence_band_top_percent": {"S 3p": 69, "Mn 3d": 26, "the rest": 5}, "shares_within_0.3_eV_of_the_conduction_band_bottom_percent": {"S 3p": 57, "Mn 3d": 37, "the rest": 7}, "shares_of_the_highest_filled_state_percent": {"S 3p": 74, "Mn 3d": 22, "the rest": 4}, "shares_of_the_lowest_empty_state_percent": {"S 3p": 52, "Mn 3d": 41, "the rest": 7}}, "ground_state": {"method": "r²SCAN", "program": "our DFT code", "energy_above_hull_meV_per_atom": 77, "magnetic_order": "antiferromagnetic"}, "notes_on_the_results": {"notes": ["The remaining notes are on the crystal's structure and ground state.", "The crystal's relaxation began in space group Pm with 7 atoms in the primitive cell, and ended within 0.03 Å of the higher symmetry of space group P2/m.", "Another structure of this formula, one from the Materials Project in space group Imma, lies 35 meV per atom below the crystal.", "In its magnetic order, a distortion shifts atoms by up to 0.01 Å, which is averaged out in the structure that is given.", "Without a U, the gap in r²SCAN of a compound with moments on an open d shell can be several times too narrow."]}, "run_times": {"this_property": ["Our DFT code, r²SCAN single point with density of states (14 atoms, 150 k-points, 891-point k-mesh for the density of states, spin-polarised): 3.0 min on 16 vCPUs (Intel Xeon)."]}}